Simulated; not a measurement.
{"formula": "Cu2(PO4)F", "space_group": "C2/c", "property": "refractive index and optical absorption", "method": {"name": "r²SCAN by independent particles, moved to HSE06's gap, without excitons, local fields, phonons or spin–orbit coupling", "program": "dft", "known_error": "We have no test on magnets, and in our tests on 54 other crystals with direct gaps over 1.2 eV, it missed the refractive index measured below the gap by 3% on average."}, "notes": ["The onsets share the error of HSE06's gap. In our tests on nine magnetic oxides of copper, HSE06's gap was always wider than the measured one, by 1.4 eV on average.", "The remaining notes are on the crystal's structure and ground state.", "r²SCAN can choose the wrong magnetic order, or give one to a crystal that really has none."], "caution": "Some of these results are doubtful; see the notes after them.", "structure": {"cell": {"a": 12.71, "b": 6.179, "c": 10.051, "beta": 119.2}, "sites": [["Cu", "8f", 0.0618, 0.2422, 0.0026], ["Cu", "8f", 0.1524, 0.3832, 0.3489], ["P", "8f", 0.1717, 0.1082, 0.8013], ["O", "8f", 0.0769, 0.0738, 0.6349], ["O", "8f", 0.137, 0.3046, 0.8679], ["O", "8f", 0.1824, 0.0853, 0.402], ["O", "8f", 0.2041, 0.3466, 0.1889], ["F", "8f", 0.0256, 0.3794, 0.4042]], "relaxed_in": "r²SCAN", "starting_structure": "a measured one from the Crystallography Open Database"}, "values": {"refractive_index_at_long_wavelengths": 1.81, "electronic_permittivity": 3.27, "refractive_index_at_589_nm": 1.85, "refractive_index_at_589_nm_by_polarisation": {"at 57° from a": 1.83, "at 27° from c": 1.85, "nearly perpendicular to the ac plane": 1.88}, "birefringence_at_long_wavelengths": 0.042, "birefringence_at_589_nm": 0.05, "abbe_number": 24, "onset_of_direct_absorption_at_1_per_μm_eV": 3.97, "onset_above_band_gap_eV": 0.01, "onset_of_direct_absorption_at_10_per_μm_eV": 4.16, "direct_absorption_at_589_nm_per_μm": 0, "efficiency_of_an_ideal_solar_cell_0.5_μm_thick_by_direct_absorption_percent": 0.0}, "ground_state": {"method": "r²SCAN", "program": "dft", "energy_above_hull_meV_per_atom": 0, "magnetic_order": "antiferromagnetic"}, "notes_on_the_results": {"notes": ["Every transition is moved up by 2.79 eV, which makes the least direct gap 3.97 eV, as in HSE06. That is also its band gap, to within 0.02 eV.", "The transition across r²SCAN's least direct gap is forbidden or nearly so: its Kane energy 2|p|²/m is under 0.01 eV. No transition at that point up to 3.0 eV higher has a mean Kane energy of 1 eV.", "The polarisations' onsets lie close together: their spread, from where one reaches 1 per μm to where all do, is 0.08 eV.", "Up to 11 eV, the mean ε₂, smoothed, has peaks of 2.7 at 4.9 eV and 1.1 at 6.7 eV.", "The shift exceeds the gap that it corrects, so the strength of the absorption near the edge is uncertain. Where that absorption is strong, the index is uncertain too, even at long wavelengths. In a magnet one shift for all transitions is crude, and those within an ion's own shell, which colour many such crystals, are missing. Its magnetic order, with its orbitals, has less symmetry than the given structure, and so adds to any difference between polarisations. Domains, or warmth, would average that part out.", "The remaining notes are on the crystal's structure and ground state.", "Without a U, the gap in r²SCAN of a compound with moments on an open d shell can be several times too narrow."]}, "run_times": {"this_property": ["HSE06 single point with band energies (64 atoms, 8 k-points, bands at 4 k-points, spin-polarised): 2.3 min on 32 vCPUs (AMD EPYC).", "r²SCAN single point with independent-particle optics, 2 runs (64 atoms, 72 k-points, spin-polarised): 6.0 min (1 k-point for the optics, 78 empty bands) and 73 min (162 empty bands) on 16 vCPUs (AMD EPYC).", "Together these used 22 vCPU-hours."]}}